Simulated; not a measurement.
{"formula": "HfTiInC", "space_group": "P6_3mc", "property": "optical response and colour of a metal", "method": {"name": "r²SCAN", "program": "dft", "known_error": "In our tests on 21 metals, its reflectance near 633 nm missed the measured one by 4 percentage points in the median, but by 19 to 28 in copper, TiN and AuAl₂, and in an earlier test by 38 in VN."}, "notes": ["The spectrum is that of independent particles, without local fields or spin–orbit coupling. The free electrons' damping isn't calculated, but taken as 0.1 eV. The transitions between bands are smeared by 0.1 eV, and their lifetimes, which would smooth peaks and dips, are left out.", "A reflectance is a flat surface's at normal incidence, and the colour is that of its mirror reflection in daylight. They and ε are means over polarisations. The film is free-standing and has that mean ε, and the sunlight is AM1.5G. The sphere is far smaller than the wavelength, and a value for a range is a mean over photon energy.", "The lowest plasmon is taken as the first energy at which ε₁ rises through zero with an ε₂ under 2, or under 5 if that zero is sharp. The strongest peak of energy loss can lie far higher. Over 8 eV ε₁ often grazes zero, so the plasmon can be many eV wide, and another zero could have counted. Its energy hasn't been tested against measurement."], "values": {"unscreened_plasma_energy_of_free_electrons_eV": 3.8, "least_unscreened_plasma_energy_over_polarisations_eV": 1.81, "polarisation_of_plasmon_and_onset": "across c", "lowest_plasmon_eV": 14.86, "interband_onset_eV": null, "reflectance_percent": {"450 nm": 47, "550 nm": 52, "633 nm": 51, "650 nm": 50}, "permittivity_at_633_nm": {"ε1": 6.3, "ε2": 20}, "interband_ε2": {"0.5 eV": 22, "0.75 eV": 26, "1 eV": 29, "1.25 eV": 18, "1.5 eV": 21, "2 eV": 20, "3 eV": 12, "5 eV": 12}, "colour_CIELAB": {"L*": 77, "a*": -1, "b*": 5, "C*": 5}, "sunlight_absorbed_by_an_opaque_piece_percent": 48, "daylight_through_a_10_nm_film_percent": 24, "width_of_hyperbolic_range_eV": 0.0, "absorption_of_a_small_sphere_in_water_um2_per_um3": {"400 to 700 nm": 15, "700 to 1350 nm": 5.1}, "mean_interband_ε2_from_800_to_2500_nm": 23}, "structure": {"cell": {"a": 3.229, "c": 14.468}, "sites": [["Hf", "2b", "1/3", "2/3", 0], ["Ti", "2b", "1/3", "2/3", 0.3392], ["In", "2b", "1/3", "2/3", 0.6743], ["C", "2a", 0, 0, 0.4131]], "relaxed_in": "r²SCAN", "starting_structure": "a calculated one from the Open Quantum Materials Database"}, "ground_state": {"method": "r²SCAN", "program": "dft", "energy_above_hull_meV_per_atom": 21, "magnetic_order": "none"}, "notes_on_the_results": {"notes": ["The free electrons' plasma energy is 3.80 eV (4.5 across c and 1.8 along c). The plasmon is given for light polarised across c, where the crystal conducts best. That polarisation's ε₁ first rises through zero at 0.80 eV, but with an ε₂ of 34 that is too damped to count as a plasmon. The lowest zero that is sharp, or has little loss, is the plasmon at 14.86 eV.", "Up to 8 eV, the mean ε₂ of the transitions between bands has local peaks of 30 at 0.9 eV and 14 at 4.4 eV. For light polarised across c, the ε₂ of the transitions between bands is already over 1 at 0.3 eV, the lowest energy that is looked at, so no onset is given. A clear window, in which it stays under 1 just above the plasmon, is looked for only where the plasmon lies under 5 eV.", "At 633 nm, depending on the polarisation, it reflects 52% across c and 47% along c, a contrast of 5 points.", "The absorption of a small sphere of it in water has no strong, clear peak between 0.5 and 5 eV, but rises to 43 μm² per μm³ by 5 eV. The sphere's plasmon needs ε₁ near −3.5 and a small ε₂.", "From 4.62 eV to 5.29 eV, ε₁ is negative for one polarisation and positive for another, and that is the widest of several such stretches. But to count as hyperbolic it has to be larger in size than ε₂ in both, and no such range is 0.05 eV wide. Within that stretch it comes nearest at 5.07 eV, where ε is −1.6 + 11i across c and 2.1 + 14i along c."]}, "run_times": {"this_property": ["r²SCAN single point with independent-particle optics (8 atoms, 588 k-points, 117 bands, k·p interpolation between the k-points): 75 s on 4 vCPUs (AMD EPYC)."]}}